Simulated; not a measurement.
{"formula": "EuHg3", "space_group": "P6_3/mmc", "property": "magnetic ordering temperature, exchange couplings and magnons", "method": {"name": "r²SCAN+U (U = 5.4 eV on Eu) linear response, with a classical Monte Carlo", "program": "The DFT code and UppASD 6.0.2"}, "notes": ["The spins are turned slightly, with all the electrons free to relax, and the energy is mapped on E = −Σ J e·e over pairs of unit vectors, so a positive J favours parallel spins.", "The Curie–Weiss temperature is much rougher than an ordering temperature, and can have the wrong sign where couplings compete.", "A coupling's neighbours are the number of such pairs that an atom of its first site has, on average.", "The values leave out spin–orbit coupling.", "The remaining notes are on the crystal's structure and ground state.", "r²SCAN puts Eu's filled 4f levels too high, which narrows the gap of a compound of divalent Eu or closes it, and its volume can be 5% too small.", "r²SCAN can choose the wrong magnetic order in a metal."], "caution": "Some of these results are doubtful; see the notes after them.", "structure": {"cell": {"a": 6.841, "c": 5.122}, "sites": [["Eu", "2c", "1/3", "2/3", 0.25], ["Hg", "6h", 0.8407, 0.6814, 0.25]], "relaxed_in": "r²SCAN", "starting_structure": "a calculated one from the Materials Project"}, "values": {"neel_temperature_K": 45, "mean_field_temperature_K": 55, "curie_weiss_temperature_K": 41, "model_keeps_the_order": true, "magnon_bandwidth_meV": 5.3, "mean_spins_with_what_they_induce_μB": {"Eu": 7.33}, "chief_couplings": [{"pair": "Eu–Eu", "distance_Å": 4.71, "neighbours": 6, "spins": "opposed", "J_meV": -0.95}, {"pair": "Eu–Eu", "distance_Å": 5.12, "neighbours": 2, "spins": "parallel", "J_meV": -0.17}, {"pair": "Eu–Eu", "distance_Å": 6.84, "neighbours": 6, "spins": "parallel", "J_meV": 1.4}, {"pair": "Eu–Eu", "distance_Å": 8.3, "neighbours": 6, "spins": "opposed", "J_meV": 0.23}, {"pair": "Eu–Eu", "distance_Å": 8.55, "neighbours": 12, "spins": "parallel", "J_meV": 0.25}, {"pair": "Eu–Eu", "distance_Å": 8.64, "neighbours": 6, "spins": "opposed", "J_meV": 0.35}, {"pair": "Eu–Eu", "distance_Å": 10.24, "neighbours": 2, "spins": "parallel", "J_meV": 0.21}]}, "measured": ["Measured: Curie-Weiss temperature -69 K (MgCd3 type)."], "ground_state": {"method": "r²SCAN", "program": "dft", "energy_above_hull_meV_per_atom": 0, "magnetic_order": "antiferromagnetic"}, "notes_on_the_results": {"notes": ["Europium's couplings are weak, so they can be sensitive to the PAW data, to the U, and to the orbitals on which that acts, which here are orthogonalised pseudo-atomic ones.", "In this calculation it is a metal.", "All of one atom's couplings add up to: Eu +14.1 meV. In such a sum each counts as positive where it favours this order. The model fades them out between 12 and 24 Å, and each sum is of the faded ones, though the chief couplings are given whole. In the model, parallel spins lie 1.7 meV per spin above this order, with the structure held.", "In the model this order is stable against every small turn, so no spiral, canting or other order lies lower.", "Couplings that oppose this order cancel 31% of those that favour it. The Monte Carlo's figure is sensitive to errors in that share.", "The magnons are from linear spin-wave theory without anisotropy, and long waves travel at 0.90 km/s. But the long waves depend too much on distant couplings for that to be given as a value. The higher magnons would be broadened by the electrons' spin flips.", "The response is on a k-mesh of 640 points, with a smearing of 0.1 eV.", "A metal's distant couplings converge slowly. In our test on 142 metals of up to 16 atoms, by the force theorem, a k-mesh 1.5 times as fine, with the couplings faded out by 36 Å, changed the mean-field temperature by a median 1%. It changed those stiffnesses and magnon speeds that we would give as values by a median 3%, and one in ten by over 14%, and it reversed the order's stability against small turns in 9 of the metals."]}, "run_times": {"this_property": ["r²SCAN+U single point (8 atoms, 96 k-points, spin-polarised, light settings): 16 s on 4 vCPUs (AMD EPYC).", "r²SCAN+U single point with exchange couplings (8 atoms, 640 k-points, spin-polarised): 9.2 min on 16 vCPUs (Intel Xeon).", "UppASD, classical Heisenberg Monte Carlo temperature scan with the model's ground state and spin waves (2 spins and 554 couplings per cell, supercells of some thousands of spins): 4.8 min on 2 vCPUs (AMD EPYC).", "Together these used 2.6 vCPU-hours."]}}